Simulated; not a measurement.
{"formula": "NpOsPN", "space_group": "P4/nmm", "property": "optical response and colour of a metal", "method": {"name": "r²SCAN", "program": "dft", "known_error": "In our tests on 21 metals, its reflectance near 633 nm missed the measured one by 4 percentage points in the median, but by 19 to 28 in copper, TiN and AuAl₂, and in an earlier test by 38 in VN."}, "notes": ["The spectrum is that of independent particles, without local fields or spin–orbit coupling. The free electrons' damping isn't calculated, but taken as 0.1 eV. The transitions between bands are smeared by 0.1 eV, and their lifetimes, which would smooth peaks and dips, are left out.", "A reflectance is a flat surface's at normal incidence, and the colour is that of its mirror reflection in daylight. They and ε are means over polarisations. The film is free-standing and has that mean ε, and the sunlight is AM1.5G. The sphere is far smaller than the wavelength, and a value for a range is a mean over photon energy. The dip is the lowest clear local minimum from 390 to 750 nm, and its place is only rough.", "These are the figures of the magnetic order that is given, and can change much with that order. The plasma energy and colour can be far off if the moments are false. Correlation, which makes the electrons of a narrow f band heavier, is left out, so the real plasma energies are probably lower. r²SCAN misplaces the f levels of Np, so the transitions from or to them are unreliable.", "The lowest plasmon is taken as the first energy at which ε₁ rises through zero with an ε₂ under 2, or under 5 if that zero is sharp. The strongest peak of energy loss can lie far higher. Over 8 eV ε₁ often grazes zero, so the plasmon can be many eV wide, and another zero could have counted. Its energy hasn't been tested against measurement.", "The remaining notes are on the crystal's structure and ground state.", "A partly filled 5f shell has several states in r²SCAN, and a calculation can end in one that is up to 0.1 eV per atom above the lowest, with another gap and another ranking of the magnetic orders. In our tests, r²SCAN's volumes for metals with moments on uranium, plutonium or americium ran from 6% too small to 15% too large.", "The ground state's moments on neptunium are the spins alone, without the orbital moments that spin–orbit coupling brings. The real moments on neptunium, and their order, may be quite different, and in many such metals they vanish.", "DFT can miss strong correlation in the 5f bands of neptunium, so the real states at the Fermi level may be quite different.", "r²SCAN can give a metal moments that are too large, or that the real one lacks, and can choose the wrong order."], "values": {"unscreened_plasma_energy_of_free_electrons_eV": 2.7, "least_unscreened_plasma_energy_over_polarisations_eV": 1.71, "polarisation_of_plasmon_and_onset": "across c", "lowest_plasmon_eV": 19.23, "interband_onset_eV": null, "reflectance_percent": {"450 nm": 36, "550 nm": 40, "633 nm": 48, "650 nm": 49}, "permittivity_at_633_nm": {"ε1": 2.6, "ε2": 17}, "dip_in_reflectance": {"wavelength_nm": 460, "reflectance_percent": 35}, "interband_ε2": {"0.5 eV": 34, "0.75 eV": 21, "1 eV": 14, "1.25 eV": 15, "1.5 eV": 16, "2 eV": 16, "3 eV": 12, "5 eV": 7.9}, "colour_CIELAB": {"L*": 70, "a*": 5, "b*": 6, "C*": 8}, "sunlight_absorbed_by_an_opaque_piece_percent": 55, "daylight_through_a_10_nm_film_percent": 36, "width_of_hyperbolic_range_eV": 0.0, "absorption_of_a_small_sphere_in_water_um2_per_um3": {"400 to 700 nm": 15, "700 to 1350 nm": 5.6}, "mean_interband_ε2_from_800_to_2500_nm": 18}, "structure": {"origin_choice": 2, "cell": {"a": 3.991, "c": 7.949}, "sites": [["Np", "2c", 0.25, 0.25, 0.365], ["Os", "2a", 0.75, 0.25, 0], ["P", "2c", 0.25, 0.25, 0.8509], ["N", "2b", 0.75, 0.25, 0.5]], "relaxed_in": "r²SCAN", "starting_structure": "a calculated one from the Alexandria database"}, "ground_state": {"method": "r²SCAN", "program": "dft", "energy_above_hull_meV_per_atom": 0, "magnetic_order": "ferromagnetic"}, "notes_on_the_results": {"notes": ["The free electrons' plasma energy is 2.70 eV (3.1 across c and 1.7 along c). The plasmon is given for light polarised across c, where the crystal conducts best. That polarisation's ε₁ first rises through zero at 0.89 eV, but with an ε₂ of 16 that is too damped to count as a plasmon. The lowest zero that is sharp, or has little loss, is the plasmon at 19.23 eV.", "Up to 8 eV, the mean ε₂ of the transitions between bands has local peaks of 20 at 1.8 eV and 12 at 3.1 eV. For light polarised across c, the ε₂ of the transitions between bands is already over 1 at 0.3 eV, the lowest energy that is looked at, so no onset is given. A clear window, in which it stays under 1 just above the plasmon, is looked for only where the plasmon lies under 5 eV.", "At 633 nm, depending on the polarisation, it reflects 46% across c and 53% along c, a contrast of 6 points by the unrounded values.", "The absorption of a small sphere of it in water has no strong, clear peak between 0.5 and 5 eV, but rises to 50 μm² per μm³ by 5 eV. The sphere's plasmon needs ε₁ near −3.5 and a small ε₂.", "From 0.3 eV, the lowest energy that is looked at, to 0.88 eV, ε₁ is negative for one polarisation and positive for another, and that is the widest of several such stretches. But to count as hyperbolic it has to be larger in size than ε₂ in both, and no such range is 0.05 eV wide. Within that stretch it comes nearest at 0.36 eV, where ε is −53 + 67i across c and 14 + 47i along c."]}, "run_times": {"this_property": ["r²SCAN single point with independent-particle optics (8 atoms, 1,024 k-points, 73 empty bands, k·p interpolation between the k-points, spin-polarised): 25 min on 16 vCPUs (Intel Xeon)."]}}